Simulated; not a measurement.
{"formula": "C16H12CoN6S2", "space_group": "C2/c", "property": "surface energy and band edges", "of": {"face": "(1 1 0)", "termination": "S, with H at 0.48 Å and CH2 at 0.89 Å beneath it as cut"}, "method": {"name": "r²SCAN+rVV10 on a slab, with HSE06 for the band edges that are marked so", "program": "dft", "known_error": "Magnets with a gap are untested, and on ten faces of other crystals ionisation energies were on average 0.8 eV too low in r²SCAN and 0.4 eV off in HSE06, and up to 1.7 and 1.1 too low."}, "notes": ["The slab was started in the crystal's magnetic order, and no other was tried at the face.", "The band edges are the crystal's own, and leave out the face's states in the gap.", "Layers, chains or molecules can stay where the learned potential left them, with forces under the limit, so the outer atoms' moves are unsure.", "The moments are sizes, for each element's outermost atoms, however deep those lie. Each is within a sphere whose radius is about 0.4 of its atom's shortest bond, so a change in that bond at the face changes the value by that alone.", "The cut isn't flat, but goes round some atoms.", "The cut breaks no bond between nearest neighbours.", "The slab's atoms weren't shaken in DFT, so any distortion that orders the orbitals at the face may have been missed. In our tests with a U on six faces whose ions have a choice of orbitals, shaking lowered two surface energies, by 12 and 23%.", "The slab is bare and stoichiometric. A learned potential (PET-OMat) chose its cut and starting positions, from which r²SCAN+rVV10 relaxed it, with its middle held. A reconstruction may have been missed.", "The remaining notes are on the crystal's structure and ground state.", "Without a U, the gap in r²SCAN+rVV10 of a compound with moments on an open d shell can be several times too narrow.", "r²SCAN+rVV10 can choose the wrong magnetic order, or give one to a crystal that really has none."], "caution": "The crystal's structure or ground state is in some doubt; see the notes after the results.", "values": {"surface_energy_J_per_m2": 0.15, "ionisation_energy_eV": 5.42, "electron_affinity_eV": 4.19, "ionisation_energy_hse06_eV": 6.35, "electron_affinity_hse06_eV": 3.02, "gap_at_face_eV": 1.06, "filled_surface_states_above_valence_top_eV": 0.17, "tensile_surface_stress_averaged_over_directions_N_per_m": 0.0, "outer_atoms_move_out_from_slab_middle_A": {"S": -0.05}, "moment_within_spheres_of_topmost_atoms_μB": {"Co": 2.5}, "their_moment_within_spheres_in_the_crystal_μB": {"Co": 2.53}}, "structure": {"cell": {"a": 21.742, "b": 7.47, "c": 11.004, "beta": 113.24}, "sites": [["Co", "4a", 0, 0, 0], ["C", "8f", 0.0662, 0.2974, 0.2216], ["C", "8f", 0.106, 0.0903, 0.8684], ["C", "8f", 0.1379, 0.1765, 0.6864], ["C", "8f", 0.1558, 0.1179, 0.8178], ["C", "8f", 0.188, 0.1931, 0.6387], ["C", "8f", 0.2232, 0.0871, 0.8998], ["C", "8f", 0.2276, 0.3877, 0.1484], ["C", "8f", 0.2456, 0.3368, 0.2795], ["N", "8f", 0.0468, 0.1869, 0.1391], ["N", "8f", 0.0656, 0.064, 0.9101], ["N", "8f", 0.071, 0.2163, 0.605], ["H", "8f", 0.0482, 0.2867, 0.655], ["H", "8f", 0.0684, 0.2902, 0.5249], ["H", "8f", 0.1743, 0.2381, 0.5376], ["H", "8f", 0.1755, 0.4086, 0.0849], ["H", "8f", 0.207, 0.319, 0.3176], ["H", "8f", 0.2359, 0.0459, 1.0012], ["S", "8f", 0.0934, 0.4491, 0.3362]], "relaxed_in": "r²SCAN+rVV10", "starting_structure": "a measured one from the Crystallography Open Database", "slab": {"atoms": 222, "thickness_A": 21.0, "surface_cell": {"a": 11.0, "b": 11.49, "gamma": 111.9}}}, "ground_state": {"method": "r²SCAN+rVV10", "program": "dft", "energy_above_hull_meV_per_atom": 237, "magnetic_order": "ferromagnetic", "kind_of_order_is_decided_in_this_method": false}, "notes_on_the_results": {"notes": ["The remaining notes are on the crystal's structure and ground state.", "The magnetic order is undecided, since the lowest states are too close to rank with confidence."]}, "run_times": {"this_property": ["The learned potential PET-OMat, first guess at the structure, which DFT may not use (74 atoms): 49 s on 4 vCPUs (AMD EPYC).", "The learned potential PET-OMat, screening and relaxations of candidate slabs, 6 runs: from 10 s (at most 96 atoms) to 20 min (at most 200 atoms, 6 faces) on 16 vCPUs (AMD EPYC), summing to 46 min.", "r²SCAN+rVV10 relaxation in a fixed cell, 6 runs (spin-polarised, cell with vacuum): from 3.1 min (148 atoms, 6 k-points, 9 steps) to 15 min (222 atoms, 9 k-points, 13 steps) on 16 vCPUs, summing to 53 min.", "r²SCAN+rVV10 single point, 12 runs (spin-polarised): from 48 s (74 atoms, 18 k-points) to 9.6 min (148 atoms, 8 k-points, cell with vacuum) on 16 vCPUs, summing to 43 min.", "r²SCAN+rVV10 single point with band energies, 4 runs (spin-polarised): from 50 s (74 atoms, 9 k-points, bands at 1 k-point) to 20 min (222 atoms, 8 k-points, bands at 9 k-points, cell with vacuum) on 16 vCPUs (Intel Xeon), summing to 35 min.", "HSE06 single point with band energies (74 atoms, 9 k-points, bands at 3 k-points, spin-polarised): 1.7 min on 32 vCPUs (Intel Xeon).", "HSE06 single point, 3 runs (148 atoms, spin-polarised, cell with vacuum): from 18 min (3 k-points) to 26 min (4 k-points) on 16 vCPUs (Intel Xeon), summing to 68 min.", "Together these used 66 vCPU-hours.", "These runs were for 3 cuts of its faces together."]}}